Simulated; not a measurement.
{"formula": "C32H30Cu2N6O6", "space_group": "P-1", "property": "band gap and magnetic moments under pressure", "method": {"name": "r²SCAN+rVV10, from cells of slightly less and more volume with the shape and atoms relaxed, at 0 K", "program": "dft", "known_error": "In our tests of r²SCAN on nine mostly stiff crystals without moments, the gap's dE/d ln V was on average 1.0 eV from the measured one and its dE/dP 7 meV per GPa, though a soft crystal's error per GPa can be many times that, and those tests say nothing of a magnet's slopes."}, "notes": ["Its molecules, chains or layers are only weakly bound to one another, so the modulus, and any slope per GPa, is rough.", "The remaining notes are on the crystal's structure and ground state.", "r²SCAN binds monovalent Cu in oxides too weakly against divalent Cu and the metal, by about 0.1 eV for each Cu atom in our test against measurement. So it makes Cu₂O unstable against CuO and Cu, though the real one is stable.", "Without a U, the gap in r²SCAN+rVV10 of a compound with moments on an open d shell can be several times too narrow.", "r²SCAN+rVV10 can choose the wrong magnetic order, or give one to a crystal that really has none."], "caution": "Some of these results are doubtful; see the notes after them.", "values": {"gap_slope_with_pressure_meV_per_GPa": -7.7, "gap_slope_with_log_volume_eV": 0.09, "least_direct_gap_slope_with_log_volume_eV": 0.02, "log_moment_slope_with_log_volume": null, "hydrostatic_bulk_modulus_GPa": 12.2}, "structure": {"cell": {"a": 7.024, "b": 10.756, "c": 11.129, "alpha": 115.36, "beta": 102.85, "gamma": 96.34}, "sites": [["N", "2i", 0.1003, 0.2666, 0.9266], ["N", "2i", 0.1203, 0.4676, 0.8613], ["N", "2i", 0.3737, 0.3925, 0.1626], ["H", "1a", 0, 0, 0], ["H", "1h", 0.5, 0.5, 0.5], ["H", "2i", 0.0276, 0.866, 0.2881], ["H", "2i", 0.084, 0.6733, 0.7049], ["H", "2i", 0.1273, 0.0906, 0.3597], ["H", "2i", 0.1748, 0.5453, 0.48], ["H", "2i", 0.2006, 0.7957, 0.2], ["H", "2i", 0.1906, 0.9709, 0.5105], ["H", "2i", 0.2118, 0.2463, 0.2046], ["H", "2i", 0.2413, 0.7514, 0.437], ["H", "2i", 0.2666, 0.671, 0.9253], ["H", "2i", 0.2769, 0.3423, 0.4594], ["H", "2i", 0.3527, 0.0459, 0.0842], ["H", "2i", 0.398, 0.1099, 0.7564], ["H", "2i", 0.4517, 0.8047, 0.7927], ["H", "2i", 0.491, 0.1456, 0.0263], ["Cu", "2i", 0.2796, 0.4475, 0.0213], ["C", "2i", 0.0185, 0.65, 0.2363], ["C", "2i", 0.0466, 0.7717, 0.2038], ["C", "2i", 0.0518, 0.5804, 0.719], ["C", "2i", 0.0905, 0.541, 0.3835], ["C", "2i", 0.1112, 0.1871, 0.9872], ["C", "2i", 0.1276, 0.6568, 0.3603], ["C", "2i", 0.1534, 0.5808, 0.8408], ["C", "2i", 0.2189, 0.1489, 0.4679], ["C", "2i", 0.2555, 0.0826, 0.5518], ["C", "2i", 0.2786, 0.2472, 0.1246], ["C", "2i", 0.3042, 0.2914, 0.5247], ["C", "2i", 0.3711, 0.1594, 0.6893], ["C", "2i", 0.4279, 0.1521, 0.1094], ["C", "2i", 0.4274, 0.373, 0.6631], ["C", "2i", 0.4578, 0.3058, 0.7502], ["C", "2i", 0.4801, 0.4783, 0.2925], ["O", "2i", 0.0068, 0.9357, 0.0656], ["O", "2i", 0.4405, 0.6318, 0.1171], ["O", "2i", 0.4948, 0.5692, 0.6168]], "relaxed_in": "r²SCAN+rVV10", "starting_structure": "a measured one from the Crystallography Open Database"}, "ground_state": {"method": "r²SCAN+rVV10", "program": "dft", "energy_above_hull_meV_per_atom": 196, "band_gap_eV": 1.83, "magnetic_order": "antiferromagnetic"}, "notes_on_the_results": {"notes": ["With 2% less and more volume (steps of 0.02 in ln V), and the shape and atoms relaxed, in the same magnetic order, the pressure changes by +0.26 and −0.22 GPa, which is a bulk modulus of 12.2 GPa. Each 1% of volume changes a by 0.57%, b by 0.38% and c by 0.12%, and the angles too.", "The r²SCAN+rVV10 gap changes by −2 meV when squeezed and by +2 meV when stretched, so dE/d ln V is 0.09 eV and dE/dP is −7.7 meV per GPa.", "The least direct gap changes by −1 meV when squeezed and by 0 meV when stretched, so its dE/d ln V is 0.02 eV and its dE/dP is −1.6 meV per GPa.", "The moments are too weak for a slope, at 0.032 μB per atom. From the squeezed cell to the stretched one, the integral of the spin density's size is 0.032, 0.032 and 0.032 μB per atom.", "A slope of under 1 eV in the volume is within the method's error, so even its sign is unsure.", "The remaining notes are on the crystal's structure and ground state.", "Its volume ends 6% smaller than in the measured structure from which it began. The calculation leaves out thermal and zero-point expansion."]}, "run_times": {"this_property": ["r²SCAN+rVV10 relaxation in a fixed cell, 11 runs (76 atoms, 60 k-points, spin-polarised): from 3.8 min (4 steps) to 16 min (9 steps) on 16 vCPUs, summing to 1.7 h.", "r²SCAN+rVV10 single point with band energies, 3 runs (76 atoms, 60 k-points, spin-polarised): from 4.5 min (bands at 57 k-points) to 6.2 min (bands at 66 k-points) on 16 vCPUs (Intel Xeon), summing to 15 min.", "Together these used 32 vCPU-hours."]}}